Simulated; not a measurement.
{"formula": "Ce2NpN4", "space_group": "Pbam", "property": "electric field gradients and quadrupole couplings", "method": {"name": "r²SCAN", "program": "dft", "known_error": "In our tests on 74 crystals, none a known magnet or with a U, 83 quadrupole couplings lay typically 10% from the measured ones, but small ones can be far off, and in four salts with nearly degenerate d orbitals Fe's Mössbauer splittings were mostly 1.6 to 3 times too large."}, "notes": ["The gradients are for atoms at rest. Vzz is the tensor's principal value of largest size. A coupling is the size of eQVzz/h, for the isotope's tabulated quadrupole moment Q (Stone, IAEA, INDC(NDS)-0833, 2021). A site's number counts its element's sites in the structure's order.", "Spin–orbit coupling is left out, which can move the gradients at and beside Ce and Np. In our tests it moved some heavy elements' by next to nothing, and Bi's in Bi₂Se₃ by over half.", "The gradients are those of the magnetic state, whose order, uneven filling of the orbitals or slight distortion can give a site a gradient or an asymmetry that the structure's symmetry forbids. Where it makes a site's atoms differ, the largest is given. An NQR line leaves out the hyperfine field of that order, which would split it.", "The remaining notes are on the crystal's structure and ground state.", "r²SCAN leaves the 4f electron of trivalent Ce at the Fermi level, which can make an insulator a metal. A partly filled 4f shell has several states in r²SCAN, and a calculation can end in one that is up to 0.1 eV per atom above the lowest.", "A partly filled 5f shell has several states in r²SCAN, and a calculation can end in one that is up to 0.1 eV per atom above the lowest, with another gap and another ranking of the magnetic orders. In our tests, r²SCAN's volumes for metals with moments on uranium, plutonium or americium ran from 6% too small to 15% too large.", "The ground state's moments on neptunium are the spins alone, without the orbital moments that spin–orbit coupling brings. The real moments on neptunium, and their order, may be quite different, and in many such metals they vanish.", "DFT can miss strong correlation in the 5f bands of neptunium, so the real states at the Fermi level may be quite different.", "r²SCAN can give a metal moments that are too large, or that the real one lacks, and can choose the wrong order."], "caution": "Some of these results are doubtful; see the notes after them.", "values": {"sites": {"Ce": {"Vzz_1e21_V_per_m2": null}, "Np": {"Vzz_1e21_V_per_m2": null}, "N1": {"Vzz_1e21_V_per_m2": -1.16, "asymmetry": 0.14, "Vzz_axis": "towards a neighbouring Ce", "isotope": "14N", "quadrupole_coupling_size_MHz": 0.575, "highest_NQR_line_MHz": 0.451}, "N2": {"Vzz_1e21_V_per_m2": -0.29, "asymmetry": 0.87, "Vzz_axis": "along c", "isotope": "14N", "quadrupole_coupling_size_MHz": 0.143, "highest_NQR_line_MHz": 0.138}}}, "structure": {"cell": {"a": 5.93, "b": 10.122, "c": 3.569}, "sites": [["Ce", "4g", 0.0595, 0.3258, 0], ["Np", "2b", 0, 0, 0.5], ["N", "4g", 0.2386, 0.0408, 0], ["N", "4h", 0.1445, 0.8128, 0.5]], "relaxed_in": "r²SCAN", "starting_structure": "a calculated one from the Alexandria database"}, "ground_state": {"method": "r²SCAN", "program": "dft", "energy_above_hull_meV_per_atom": 0, "magnetic_order": "ferromagnetic"}, "notes_on_the_results": {"notes": ["In 10²¹ V/m², Vzz comes out as −10.4 (asymmetry 0.48) at Ce and +44.8 (asymmetry 0.65) at Np. That isn't given as a value, since the f shell may be partly filled, and this calculation can't be relied on for which of its orbitals are filled.", "By Löwdin's projections, N1's p orbital along the axis of Vzz holds 1.33 electrons, and the two across it 1.33 each on average; N2's p orbital along the axis of Vzz holds 1.35 electrons, and the two across it 1.32 each on average. These counts move charge from anions to cations, so they compare only between sites with like neighbours, and to about 0.03 electron. In our tests an imbalance of under 0.2 electron followed the gradient poorly.", "Where the asymmetry is near 1, Vzz's sign and axis say little."]}, "run_times": {"this_property": ["r²SCAN single point with electric field gradients, 2 runs (14 atoms, spin-polarised): 51 s (440 k-points) and 8.9 min (910 k-points) on 16 vCPUs.", "r²SCAN single point (14 atoms, 420 k-points, spin-polarised): 48 s on 16 vCPUs (AMD EPYC).", "Together these used 2.8 vCPU-hours."]}}